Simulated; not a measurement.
{"formula": "La3Ga5ZrO14", "space_group": "P321", "property": "elastic stiffness", "method": {"name": "r²SCAN, from the stresses under strains of about 1% with the atoms relaxed, at 0 K", "program": "dft", "known_error": "In our tests of r²SCAN on semiconductors and insulators without moments, the bulk modulus was typically 6% from the measured one (167 crystals), and the shear modulus 4%, mostly too high (57)."}, "notes": ["The constants are the independent ones, in Voigt's notation, with x along a and y in the plane of a and b.", "The first three moduli are a polycrystal's, as Hill's means of Reuss's and Voigt's bounds, and they give the sound speeds and the Debye temperature. The hydrostatic bulk modulus is a single crystal's, in the limit of zero pressure. The minimum conductivity is Cahill's estimate of what vibrations alone would carry in the same solid fully disordered, at high temperature, and isn't the crystal's.", "An elastically stable crystal can still have unstable vibrations.", "The remaining notes are on the crystal's structure and ground state.", "The gap in r²SCAN is typically 20 to 30% too narrow, by our tests."], "values": {"bulk_modulus_GPa": 134, "shear_modulus_GPa": 47.8, "young_modulus_GPa": 128, "poisson_ratio": 0.34, "elastically_stable": true, "elastic_constants_GPa": {"C11": 183, "C12": 101, "C13": 100, "C33": 254, "C44": 49.2, "C14": -7.0}, "density_g_per_cm3": 5.82, "hydrostatic_bulk_modulus_GPa": 133, "bulk_modulus_bounds_GPa": [133, 136], "shear_modulus_bounds_GPa": [46.6, 49.1], "universal_anisotropy_index": 0.29, "bulk_over_shear_modulus": 2.81, "young_moduli_along_x_y_z_GPa": [115, 115, 183], "linear_compressibilities_along_x_y_z_per_TPa": [2.96, 2.96, 1.61], "longitudinal_sound_speed_km_per_s": 5.84, "transverse_sound_speed_km_per_s": 2.87, "mean_sound_speed_km_per_s": 3.22, "debye_temperature_K": 403, "minimum_lattice_thermal_conductivity_W_per_m_K": 1.1}, "structure": {"cell": {"a": 8.301, "c": 5.168}, "sites": [["La", "3e", 0.4267, 0, 0], ["Ga", "2d", "1/3", "2/3", 0.469], ["Ga", "3f", 0.7529, 0, 0.5], ["Zr", "1a", 0, 0, 0], ["O", "2d", "1/3", "2/3", 0.818], ["O", "6g", 0.083, 0.2295, 0.7551], ["O", "6g", 0.1467, 0.6875, 0.3032]], "relaxed_in": "r²SCAN", "starting_structure": "a calculated one from the Materials Project"}, "ground_state": {"method": "r²SCAN", "program": "dft", "energy_above_hull_meV_per_atom": 4, "magnetic_order": "none"}, "run_times": {"this_property": ["r²SCAN relaxation in a fixed cell for the elastic constants (23 atoms, 72 k-points, 5 steps): 4 s on one H100 GPU.", "r²SCAN relaxation in a fixed cell for the elastic constants, 3 runs (23 atoms, 72 k-points): from 36 s to 43 s (both of those: 6 steps) on 16 vCPUs (AMD EPYC), summing to 1.9 min.", "r²SCAN relaxation in a fixed cell for the elastic constants (23 atoms, 72 k-points, 3 steps): 53 s on 4 vCPUs (Intel Xeon Platinum 8488C).", "Together these used 35 vCPU-minutes and 4 s of an H100."]}}